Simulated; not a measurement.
{"material": "amorphous SiO₂/largely crystalline HfO₂ with an oxide layer of 75% Nd and 25% Sr", "family": "dipole layers between amorphous silica and largely crystalline hafnia", "design": {"dopant": "Nd", "codopant": "Sr", "share": 25}, "added_cations_1e14_per_cm2": {"Nd": 5.44, "Sr": 1.81}, "method": "Learned potentials made this structure. NEP89 quenched the two films, and PET-MAD relaxed them, and then, with every mass set to 25 u, melted the middle of the stack at 5000 K, held it at 3200 K for 4.5 ps, cooled it to 1400 K in 9 ps and then to 100 K, and relaxed it. r²SCAN in our DFT code at 500 eV (PAW, Γ point, dipole correction) then relaxed it for up to 12 steps, towards 0.12 eV/Å. Atoms tagged 0 stayed where the potentials put them, and those tagged 2 moved as one body. The undoped stacks' and crystalline oxides' values were calculated beforehand in our DFT code, with the same PAW files. A threshold shift is the vacuum step of a blank, which is the same stack with a layer of HfO₂, less this stack's. The learned potential is poor for open 4f shells, so it melted La in place of Nd, and only the DFT relaxation tells the two apart. There Nd is trivalent, with its 4f electrons held in the core, so their levels are left out of the gap.", "check_against_measurements": "This method missed its check: for six elements, differences between mean shifts were 0.32 V off, where 0.25 was allowed and predicting no change gives 0.44. That supports a large change's direction, and not its size. The other quantities are unchecked. No measured shift was compared for Nd. Measured with Sr alone, in other stacks: the most negative of five caps of unknown dose (Kirsch et al., Applied Physics Letters, 2008), whose shifts were 0.25 to 0.6 V in size (Sivasubramani et al., VLSI Symposium 2007).", "limits": "There is no silicon channel, gate metal or fixed charge, and the layer was put at the interface by hand. The potentials have no explicit long-range electrostatics. PET-MAD's energies favour large dipoles more than r²SCAN's do, so it probably exaggerates differences between layers. The slab's free faces can set its gap. The melt's height is fixed by an assumed volume for each oxide, which the added thickness mostly repeats.", "note": "This is one small glass. Its step scatters from glass to glass by 0.6 to 1.2 V, depending on the layer, so only the mean of many is a prediction. A state's shares are as our DFT code divides it among the atoms, and another division would give other shares.", "caution": "Some of these results are doubtful; see the notes after them.", "zero_of_the_shifts": "The blank only adds HfO₂ to HfO₂, which should shift nothing, yet its vacuum step lies 0.26 ± 0.05 V from that of the stack with no layer, for an unknown cause. So the zero of these shifts is unsure by about that much, and those from the blank were mostly more negative than the measured ones.", "threshold_shift_of_all_cells_V": {"mean": -0.916, "standard_error": 0.079, "cells": 127, "mean_from_the_stack_with_no_layer": -0.652}, "r2SCAN": {"vacuum_step_hafnia_less_silica_eV": -1.046, "slab_gap_eV": 4.003, "highest_filled_state_shares": {"O": 0.93, "Si": 0.01, "Hf": 0.01, "Nd": 0.03, "Sr": 0.01}, "lowest_empty_state_shares": {"O": 0.51, "Si": 0.03, "Hf": 0.25, "Nd": 0.19, "Sr": 0.02}, "threshold_shift_V": -0.498, "largest_force_left_eV_per_angstrom": 0.363, "dopants": {"Nd": {"effective_coordination_number": 5.67, "oxygen_bond_angstrom": 2.4, "share_of_its_oxygens_on_Si": 0.46, "share_of_its_oxygens_on_Hf": 0.58}, "Sr": {"effective_coordination_number": 5.66, "oxygen_bond_angstrom": 2.6, "share_of_its_oxygens_on_Si": 0.64, "share_of_its_oxygens_on_Hf": 0.36}}, "Si_O_Si_bridges": 41, "oxygens_on_one_Si": 14, "O_O_bonds": 0}, "structure_from_the_learned_potentials": {"cell_angstrom": [10.5, 10.5, 29.0], "elements": "O Si Si Si O O O Si O O O O O O O Si O O Si Si O O Si O O Si O O Si O Si O Si O Si O O O Si O O O O O Si Si O O O Si O O O O Si O O Si O O O O O Si O Si O Si Si Si O O O O O Hf O Hf O O Hf Hf Hf Hf Hf O O O Hf O O O O Hf O Hf O O O O O O O O O O O O O Hf O Hf Hf O Hf Hf O O O O Hf Hf O O O Hf O O Hf O Hf Hf Hf O O O Hf O O O O Hf O O O Nd O O O O Sr Nd O O O Nd O O Nd Sr O Nd Nd", "tags": "1110101001101010110001001000111010000111111011110110101010000101001110101111211111112121212222212212122212221221222111112111222111222211221221211111111111111111111", "positions_angstrom": [[9.434, 7.396, 10.755], [7.216, 9.894, 10.05], [2.521, 8.337, 10.96], [6.634, 8.382, 7.301], [7.707, 0.298, 15.247], [3.826, 2.789, 8.616], [7.39, 8.903, 11.355], [9.465, 2.589, 8.069], [0.504, 2.255, 7.605], [8.157, 7.411, 13.23], [3.691, 9.343, 10.46], [0.215, 10.23, 7.563], [3.115, 6.798, 11.182], [9.564, 5.928, 5.882], [5.964, 0.37, 10.338], [0.152, 10.073, 5.927], [9.596, 1.823, 11.888], [6.173, 6.024, 11.023], [8.408, 1.641, 5.632], [4.251, 2.934, 7.077], [5.741, 6.997, 7.303], [3.689, 1.511, 10.945], [5.97, 5.375, 7.224], [7.142, 5.053, 6.16], [1.855, 5.108, 12.821], [5.689, 0.572, 5.894], [8.088, 7.968, 6.758], [10.138, 7.206, 8.192], [9.791, 1.175, 10.407], [1.305, 8.291, 9.899], [6.468, 4.621, 10.332], [8.391, 1.663, 7.267], [3.901, 2.963, 10.213], [6.766, 9.087, 8.744], [2.854, 0.858, 5.94], [1.548, 0.157, 5.268], [4.211, 0.313, 5.224], [0.804, 0.834, 9.815], [0.159, 7.132, 9.723], [5.201, 6.223, 16.715], [5.314, 3.526, 10.669], [9.846, 9.381, 12.402], [2.754, 4.018, 10.678], [4.683, 4.481, 6.777], [8.775, 8.215, 11.991], [4.546, 0.125, 11.126], [9.474, 4.019, 13.122], [9.313, 2.486, 9.617], [3.076, 2.492, 6.015], [7.423, 1.862, 14.826], [0.889, 5.768, 10.258], [6.43, 4.784, 8.66], [8.7, 0.045, 9.99], [9.149, 4.119, 7.673], [2.141, 5.412, 11.275], [2.651, 0.53, 7.55], [1.95, 8.749, 12.436], [9.586, 7.378, 6.659], [9.504, 0.503, 5.234], [8.792, 3.213, 5.234], [6.974, 1.133, 5.044], [7.76, 3.892, 11.08], [6.045, 9.573, 6.389], [8.471, 3.062, 12.283], [5.433, 1.809, 6.931], [8.686, 4.574, 6.179], [1.348, 0.684, 13.046], [0.765, 9.7, 13.115], [2.641, 3.253, 16.283], [1.196, 0.878, 8.184], [6.019, 2.287, 15.55], [10.424, 8.464, 5.762], [8.389, 7.899, 20.285], [8.822, 7.79, 16.192], [1.282, 7.262, 16.614], [6.074, 4.395, 16.2], [10.121, 1.274, 22.141], [3.083, 4.044, 19.807], [8.376, 10.418, 19.659], [10.46, 10.481, 17.639], [1.393, 6.645, 18.671], [10.076, 4.02, 19.787], [10.013, 9.335, 19.916], [6.629, 9.273, 19.739], [6.621, 5.054, 23.53], [10.226, 5.477, 18.295], [4.873, 9.006, 23.894], [3.177, 8.008, 18.352], [4.873, 7.638, 22.424], [6.725, 5.152, 14.512], [3.117, 3.803, 21.944], [6.621, 6.521, 22.135], [10.125, 3.803, 21.947], [10.121, 5.052, 23.532], [3.119, 1.274, 22.138], [0.028, 8.746, 16.471], [4.868, 3.756, 23.894], [1.374, 9.002, 23.896], [5.022, 5.158, 19.81], [10.12, 6.522, 22.139], [3.03, 5.483, 18.294], [1.373, 3.755, 23.906], [1.37, 0.945, 23.956], [8.371, 0.948, 23.955], [6.504, 10.265, 17.78], [8.368, 6.2, 23.953], [6.628, 3.801, 21.946], [4.872, 0.946, 23.948], [4.888, 7.931, 20.303], [4.872, 2.387, 22.423], [6.629, 9.05, 21.94], [1.301, 1.323, 18.611], [1.37, 7.637, 22.421], [1.37, 6.199, 23.953], [8.372, 7.639, 22.422], [8.496, 6.618, 18.425], [4.781, 2.676, 20.191], [2.903, 0.173, 18.151], [8.348, 2.699, 20.269], [1.407, 7.898, 20.292], [10.121, 10.299, 23.527], [3.143, 9.372, 19.826], [2.666, 2.884, 17.944], [6.502, 3.16, 18.023], [3.123, 6.523, 22.139], [6.624, 10.302, 23.526], [10.123, 9.051, 21.94], [10.256, 2.656, 18.311], [6.642, 3.866, 19.893], [6.651, 7.715, 18.342], [1.37, 2.39, 22.43], [8.373, 2.391, 22.428], [3.12, 10.298, 23.525], [8.376, 3.757, 23.905], [8.205, 5.189, 19.81], [4.047, 4.002, 16.027], [3.12, 5.051, 23.53], [6.625, 1.273, 22.136], [4.813, 8.181, 14.639], [4.873, 6.199, 23.956], [8.375, 9.005, 23.897], [4.723, 6.715, 18.583], [3.12, 9.05, 21.939], [4.916, 10.401, 19.873], [8.562, 2.797, 15.575], [6.652, 8.695, 16.001], [1.47, 4.185, 15.646], [1.245, 10.445, 20.076], [1.36, 5.118, 20.141], [2.53, 1.844, 15.493], [3.386, 10.327, 14.435], [4.85, 1.384, 18.026], [1.487, 2.6, 20.26], [7.747, 5.388, 17.008], [7.426, 2.237, 13.217], [5.679, 7.544, 12.578], [4.842, 10.104, 12.598], [10.121, 8.004, 18.421], [1.052, 2.953, 13.614], [3.073, 6.242, 15.365], [0.783, 9.271, 14.679], [8.394, 1.456, 17.649], [8.873, 5.489, 14.916]]}, "structure_after_r2SCAN": {"cell_angstrom": [10.5, 10.5, 29.0], "elements": "O Si Si Si O O O Si O O O O O O O Si O O Si Si O O Si O O Si O O Si O Si O Si O Si O O O Si O O O O O Si Si O O O Si O O O O Si O O Si O O O O O Si O Si O Si Si Si O O O O O Hf O Hf O O Hf Hf Hf Hf Hf O O O Hf O O O O Hf O Hf O O O O O O O O O O O O O Hf O Hf Hf O Hf Hf O O O O Hf Hf O O O Hf O O Hf O Hf Hf Hf O O O Hf O O O O Hf O O O Nd O O O O Sr Nd O O O Nd O O Nd Sr O Nd Nd", "tags": "1110101001101010110001001000111010000111111011110110101010000101001110101111211111112121212222212212122212221221222111112111222111222211221221211111111111111111111", "positions_angstrom": [[9.458, 7.369, 10.714], [7.196, 9.887, 10.056], [2.522, 8.377, 10.977], [6.634, 8.382, 7.301], [7.476, 0.64, 15.254], [3.826, 2.789, 8.616], [7.371, 8.864, 11.339], [9.465, 2.589, 8.069], [0.504, 2.255, 7.605], [8.248, 7.352, 13.149], [3.667, 9.39, 10.456], [0.215, 10.23, 7.563], [3.1, 6.835, 11.215], [9.564, 5.928, 5.882], [5.962, 0.392, 10.284], [0.152, 10.073, 5.927], [9.463, 1.876, 11.892], [6.105, 6.081, 10.953], [8.408, 1.641, 5.632], [4.251, 2.934, 7.077], [5.741, 6.997, 7.303], [3.698, 1.53, 10.937], [5.97, 5.375, 7.224], [7.142, 5.053, 6.16], [1.708, 5.158, 12.728], [5.689, 0.572, 5.894], [8.088, 7.968, 6.758], [10.138, 7.206, 8.192], [9.756, 1.183, 10.417], [1.322, 8.315, 9.892], [6.43, 4.669, 10.315], [8.391, 1.663, 7.267], [3.908, 2.974, 10.213], [6.766, 9.087, 8.744], [2.854, 0.858, 5.94], [1.548, 0.157, 5.268], [4.211, 0.313, 5.224], [0.771, 0.84, 9.814], [0.193, 7.152, 9.694], [4.677, 6.321, 16.49], [5.311, 3.551, 10.673], [9.814, 9.445, 12.262], [2.769, 4.038, 10.682], [4.683, 4.481, 6.777], [8.791, 8.216, 11.912], [4.567, 0.142, 11.103], [9.179, 3.973, 13.266], [9.317, 2.504, 9.618], [3.076, 2.492, 6.015], [6.792, 1.992, 14.633], [0.936, 5.773, 10.145], [6.43, 4.784, 8.66], [8.667, 0.064, 9.982], [9.149, 4.119, 7.673], [2.141, 5.45, 11.213], [2.651, 0.53, 7.55], [1.894, 8.797, 12.436], [9.586, 7.378, 6.659], [9.504, 0.503, 5.234], [8.792, 3.213, 5.234], [6.974, 1.133, 5.044], [7.741, 3.966, 11.039], [6.045, 9.573, 6.389], [8.286, 3.064, 12.265], [5.433, 1.809, 6.931], [8.686, 4.574, 6.179], [1.308, 0.81, 12.797], [0.721, 9.84, 12.994], [2.137, 3.534, 16.036], [1.196, 0.878, 8.184], [5.228, 2.014, 15.054], [10.424, 8.464, 5.762], [7.8, 8.168, 19.97], [8.291, 8.036, 15.9], [0.643, 7.412, 16.295], [5.605, 4.62, 15.88], [9.524, 1.537, 21.822], [2.496, 4.318, 19.507], [7.789, 10.684, 19.398], [9.85, 10.716, 17.426], [0.811, 6.882, 18.348], [9.492, 4.271, 19.458], [9.445, 9.614, 19.596], [6.02, 9.548, 19.46], [6.024, 5.316, 23.21], [9.622, 5.726, 17.977], [4.275, 9.268, 23.575], [2.587, 8.251, 18.009], [4.275, 7.9, 22.104], [6.241, 5.576, 14.206], [2.52, 4.066, 21.624], [6.024, 6.784, 21.816], [9.527, 4.065, 21.627], [9.523, 5.314, 23.213], [2.522, 1.536, 21.819], [-0.506, 8.99, 16.186], [4.271, 4.019, 23.575], [0.776, 9.265, 23.576], [4.439, 5.429, 19.521], [9.523, 6.784, 21.82], [2.451, 5.729, 17.997], [0.776, 4.018, 23.587], [0.773, 1.207, 23.637], [7.774, 1.211, 23.636], [5.908, 10.615, 17.585], [7.77, 6.463, 23.634], [6.031, 4.063, 21.627], [4.275, 1.209, 23.629], [4.297, 8.187, 19.981], [4.274, 2.65, 22.103], [6.031, 9.313, 21.621], [0.722, 1.571, 18.302], [0.773, 7.899, 22.101], [0.773, 6.461, 23.634], [7.774, 7.902, 22.102], [7.916, 6.903, 18.161], [4.197, 2.938, 19.893], [2.314, 0.42, 17.862], [7.751, 2.949, 19.915], [0.833, 8.162, 19.97], [9.524, 10.562, 23.207], [2.538, 9.611, 19.507], [2.153, 3.146, 17.684], [5.895, 3.369, 17.71], [2.526, 6.785, 21.82], [6.026, 10.565, 23.206], [9.526, 9.314, 21.62], [9.689, 2.931, 17.968], [6.044, 4.14, 19.574], [6.07, 8.016, 18.026], [0.773, 2.652, 22.111], [7.776, 2.654, 22.108], [2.523, 10.561, 23.206], [7.779, 4.019, 23.585], [7.606, 5.453, 19.512], [3.584, 4.166, 15.689], [2.523, 5.314, 23.211], [6.028, 1.536, 21.816], [4.55, 8.408, 14.58], [4.276, 6.461, 23.637], [7.777, 9.268, 23.577], [4.144, 6.96, 18.261], [2.523, 9.313, 21.619], [4.298, 10.661, 19.635], [7.433, 3.29, 15.438], [6.234, 9.108, 15.851], [0.97, 4.462, 15.407], [0.662, 10.726, 19.797], [0.761, 5.381, 19.824], [1.941, 2.099, 15.292], [3.402, 10.814, 14.253], [4.236, 1.657, 17.866], [0.879, 2.87, 19.941], [7.191, 5.657, 16.759], [7.13, 2.245, 13.049], [5.777, 7.379, 12.721], [4.909, 10.169, 12.568], [9.567, 8.252, 18.128], [0.814, 3.068, 13.402], [2.584, 6.555, 15.023], [0.554, 9.549, 14.57], [7.799, 1.715, 17.511], [8.511, 5.638, 14.844]]}, "notes_on_the_results": {"known_limit": "Where our DFT code holds a lanthanide's 4f shell in the core, it uses pslibrary's PAW files with an added f projector. That projector was set by agreement with VASP, so a repeat in VASP isn't wholly independent. "}, "run_times": ["melt and quench of 2 cells with the learned potential PET-MAD, 64 runs (163 atoms): 2,033 to 6,012 s each on 4 vCPUs (AMD EPYC, Intel Xeon).", "r²SCAN relaxation in our DFT code, 127 runs (163 atoms): 137 to 803 s each on 16 vCPUs (AMD EPYC, Intel Xeon).", "HSE06 single point in our DFT code, 4 runs (163 atoms): 498 to 912 s each on 16 vCPUs (AMD EPYC, Intel Xeon)."]}